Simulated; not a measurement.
{"formula": "Ga2O3", "space_group": "C2/m", "property": "point defect", "of": {"defect": "interstitial Pt"}, "method": {"name": "r²SCAN supercell at one k-point, searched from several starting structures in PBEsol, corrected for its size, and set against HSE06's band edges", "program": "VASP 6.6.1, with our DFT code for the band edges and the permittivity, and pydefect 0.10.1 for the correction", "known_error": "Twenty-nine levels of Ti to Cu, nearly all in tetrahedral semiconductors, were 0.2 eV from measured ones on average, but both in gaps of over 3.5 eV were 0.8 too high; formation energies were 0.5 eV off for Schottky and Frenkel pairs, nearly all in halides, and a like calculation of neutral oxygen vacancies was 0.8 eV off; those tests had no 4d or 5d guest."}, "notes": ["Charges from +5 to 0 were calculated, in a supercell of 80 atoms whose images lie 9.5 Å apart. There, at one mean-value k-point, away from Γ, VASP relaxed 40 defect structures with PBEsol, and then, with r²SCAN, the best at each charge that the defect held. A relaxation stops, often at its first step in the second functional, once it is predicted to gain under 4 meV more in the first or 8 meV in the second, and that gain is counted. One that runs out of steps may have up to 50 meV left. The size correction (after Kumagai and Oba) uses a static permittivity of 10.0 to 12.4 by axis.", "Each charge's spin was chosen at a k-point that splits degenerate levels, and in PBEsol unless another came close there, so a higher one may be the true one. Only its likeliest places were calculated, so a lower one may have been missed. Only the nearest neighbours are listed, so longer bonds may be left out.", "Spin–orbit coupling is left out, though it is strong in the 5d shell of Pt, so any level or spin that involves that shell is less sure.", "The remaining notes are on the crystal's structure and ground state.", "The gap in r²SCAN is typically 20 to 30% too narrow, by our tests."], "caution": "Some of these results are doubtful; see the notes after them.", "values": {"stable_charges": null, "transition_levels": null, "formation_energy_with_fermi_level_at_valence_band_top_eV": null, "formation_energy_with_fermi_level_in_mid_gap_eV": null}, "structure": {"cell": {"a": 12.255, "b": 3.039, "c": 5.808, "beta": 103.81}, "sites": [["Ga", "4i", 0.0905, 0, 0.2948], ["Ga", "4i", 0.3413, 0, 0.1855], ["O", "4i", 0.1642, 0, 0.6092], ["O", "4i", 0.1733, 0, 0.0635], ["O", "4i", 0.4963, 0, 0.7562]], "relaxed_in": "r²SCAN", "starting_structure": "a measured one from the Crystallography Open Database"}, "ground_state": {"method": "r²SCAN", "program": "our DFT code", "energy_above_hull_meV_per_atom": 0, "magnetic_order": "none"}, "notes_on_the_results": {"notes": ["The band edges are HSE06's, by our DFT code, 4.2 eV apart. Aligned by the mean electrostatic potential, HSE06's valence-band top lies 0.85 eV below r²SCAN's, and its conduction-band bottom 0.33 eV above r²SCAN's, whose gap is 3.00 eV with the supercell's settings. Unless it is said below, a deep level stays put while those edges move, so its depth changes by that edge's shift.", "The defect's levels aren't settled, since at a charge of +4 the whole cell rearranged. Started from the same rearrangement, the perfect supercell gains nothing that matters in PBEsol, so the rearrangement is the defect's own, and reaches too far for this cell.", "The study goes on without counting those runs of the defect, so none of the numbers below is settled. As the Fermi level rises through the gap, the defect's charge goes from +4 to +2, then 0. (+4/+2) lies 1.84 eV above the valence-band top and 2.34 eV below the conduction-band bottom. It takes more than one electron at once (negative U), and there the charge +3 lies 1.23 eV higher. (+2/0) lies 2.39 eV above the valence-band top and 1.79 eV below the conduction-band bottom. It takes more than one electron at once, but there the charge +1 lies 0.05 eV higher, so near that a negative U isn't shown.", "At a charge of +4, it has 6 O at 1.99 to 2.01 Å, and 2 Ga atoms have moved 1.4 Å away from it. At a charge of +2, it has 4 O at 1.98 to 2.14 Å. At a charge of 0, it has 2 O at 1.98 to 2.01 Å and 1 Ga at 2.42 Å.", "Formation energy, not settled: 4.52 eV with the Fermi level in mid-gap (−3.33 eV at the valence-band top and 5.12 eV at the conduction-band bottom), under the conditions of growth that favour the defect most, with a chemical potential, counted from the element at 0 K, of 0.00 eV for Pt, in equilibrium with elemental Pt. Where the energy is below zero, the defect would form until it had moved the Fermi level.", "At a charge of 0 the defect can capture a hole from the valence-band top, which frees 2.34 eV. Its luminescence isn't settled, since its levels aren't, so these numbers are only for information. The atoms then move, by 3.5 amu^½ Å in mass-weighted distance, and give 0.96 eV to phonons, so the emission peaks at 1.38 eV. Of that relaxation, 0.34 eV is the correction for the cell's size, mostly for the ions' polarisation beyond it. The motion and its forces are only those within the cell. By the forces that set off that motion, the phonons' mean energy is 50 meV, and so the Huang–Rhys factor is 19. That makes the band 0.51 eV wide at half its height in the cold, and 0.60 eV at 300 K. The two states' parabolas cross 0.50 eV up, which is the classical barrier to capture without light. Any error in HSE06's gap passes into these energies. This capture is at the level (+1/0), 2.34 eV above the valence-band top and 1.84 eV below the conduction-band bottom. That isn't among the levels above, since the state at a charge of +1 misses being stable by 0.05 eV where it comes nearest. In that state, with one unpaired electron and 62% of the atoms' spin on one Pt, it has 2 O at 1.99 Å.", "At a charge of +4 at least one starting structure didn't settle, or rearranged the whole cell, and is left out. Where Pt has a partly filled d or f shell, its levels are less sure, since r²SCAN misplaces such a shell. No run was made at a negative charge, since the search stops where PBEsol shows no level of the defect's own for more electrons, so such a state isn't ruled out.", "These further numbers aren't settled. Another state at a charge of +4 isn't counted, since the whole cell rearranged. If it is counted, then by r²SCAN's own states, at +5, +4, +3, +2, +1 and 0, (+4/+2) lies 1.99 eV below the conduction-band bottom. The formation energy in mid-gap is then 4.32 eV, under the conditions of growth that favour the defect most.", "No functional gave this defect settled charges or levels, so there are none to compare.", "Across a series of dopants between the atoms in this crystal, r²SCAN, HSE06 and DD-RSH-CAM mostly agree on the trend of the levels that all three give as values. Among 9 dopants, 30 pairs of those levels have the same charges and lie at least 5% of the gap apart in some functional, and all three put 28 of these pairs in the same order. That leaves out any level that one of them doesn't settle, on which they may agree less. On whether a dopant can turn positive, negative, both or neither anywhere in the gap, they agree for 9 of the 9 whose stable charges all three give."]}, "run_times": {"this_property": ["Our DFT code, r²SCAN single point (10 atoms, 96 k-points): 14 s on 4 vCPUs (Intel Xeon).", "Our DFT code, HSE06 single point with band energies (10 atoms, 72 k-points, bands at 5 k-points): 32 s on 16 vCPUs (Intel Xeon).", "Our DFT code, r²SCAN single point with band energies (10 atoms, 200 k-points, bands at 4 k-points): 5 s on 4 vCPUs (Intel Xeon).", "Our DFT code, r²SCAN DFPT Γ-point phonons, permittivity and Born charges with their ground state (10 atoms, 96 k-points, further k-points of its own for the field's response): 20 s on 16 vCPUs (Intel Xeon).", "pydefect, finite-size charge corrections, 40 runs: 2 to 4 s each on 4 vCPUs, summing to 1.7 min.", "Its runs, timed or not, include those on the perfect crystal, and any on an element, but not those behind its hull of competing phases."]}}